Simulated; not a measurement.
{"formula": "Ba(C2H2O4)(C2O4)·2H2O", "space_group": "C2/c", "property": "Bader charges", "method": {"name": "r²SCAN+rVV10, with Bader's analysis of the density", "program": "our DFT code", "known_error": "In our tests on over 100 crystals, our DFT code's and VASP's mean charges of an element differed by 0.01 e in the median, and by about 0.3 e at most, in perchlorates, where our DFT code's match a calculation with all the electrons."}, "notes": ["Sites are numbered by element in the order of the structure's list, and are given only where an element's atoms differ by 0.05 e or more.", "A Bader charge is not an oxidation state: in a salt it's usually smaller, and in an alloy it also counts how the atoms share the space.", "Our own script averages the atoms' charges, and gives any maximum of the density on a bond between two like atoms of a non-metal or metalloid to those atoms.", "The remaining notes are on the crystal's structure and ground state.", "The gap in r²SCAN+rVV10 is typically 20 to 30% too narrow, by our tests."], "values": {"mean_charges_e": {"Ba": 1.73, "H": 0.63, "C": 1.75, "O": -1.25}, "charges_of_unlike_sites_e": {"H1": 0.66, "H2": 0.63, "H3": 0.6}, "mean_basin_volumes_Å3": {"Ba": 23.2, "H": 1.7, "C": 4.7, "O": 15.6}}, "structure": {"cell": {"a": 14.295, "b": 5.323, "c": 12.261, "beta": 116.15}, "sites": [["Ba", "4e", 0, 0.1613, 0.25], ["H", "8f", 0.1076, 0.0841, 0.0452], ["H", "8f", 0.1901, 0.2655, 0.8137], ["H", "8f", 0.2324, 0.0814, 0.7489], ["C", "8f", 0.0239, 0.3875, 0.9818], ["C", "8f", 0.2341, 0.1619, 0.5391], ["O", "8f", 0.0111, 0.3575, 0.8776], ["O", "8f", 0.0772, 0.2418, 0.0737], ["O", "8f", 0.1372, 0.1195, 0.4971], ["O", "8f", 0.1881, 0.0896, 0.7901], ["O", "8f", 0.197, 0.4233, 0.3646]], "relaxed_in": "r²SCAN+rVV10", "starting_structure": "a calculated one from the Materials Project"}, "ground_state": {"method": "r²SCAN+rVV10", "program": "our DFT code", "energy_above_hull_meV_per_atom": 49, "magnetic_order": "none"}, "run_times": {"this_property": ["Our DFT code, r²SCAN+rVV10 single point with Bader charges (42 atoms, 108 k-points): 29 s on 16 vCPUs (AMD EPYC)."]}}